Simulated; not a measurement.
{"formula": "Y2CrAuC", "space_group": "P4/mmm", "property": "plasma frequency and Fermi velocity", "method": {"name": "r²SCAN", "program": "The DFT code and BoltzTraP2 26.3.1", "known_error": "In our tests on 28 metals, its plasma frequencies missed the measured ones by 13% in the median and were mostly too high, most of all in the magnets Fe and FeSn, at 1.7 and 2.6 times the measured."}, "notes": ["BoltzTraP2 interpolated the bands from 504 irreducible k-points. The sums over the Fermi surface are at 300 K, without spin–orbit coupling. The plasma frequency is Drude's, unscreened. All electrons are taken to have one mean free path λ, which isn't calculated. Correlations that make electrons heavier are left out.", "These are the figures of the magnetic order that is given, and can change much with that order.", "The remaining notes are on the crystal's structure and ground state.", "r²SCAN puts the magnetic metals Cr, Fe and Co too low in energy beside many of their compounds, so one that has been made can seem unstable, most of all where that element is among its competing phases.", "r²SCAN can give a metal moments that are too large, or that the real one lacks, and can choose the wrong order."], "values": {"plasma_frequency_eV": 3.77, "rms_fermi_velocity_1e5_m_per_s": 5.58, "resistivity_times_mean_free_path_1e-16_ohm_m2": 20.0, "lowest_plasma_frequency_eV": 3.17, "highest_plasma_frequency_eV": 4.75, "resistivity_times_mean_free_path_along_best_axis_1e-16_ohm_m2": 13.4, "resistivity_times_mean_free_path_along_worst_axis_1e-16_ohm_m2": 26.6, "spin_polarisation_of_current_percent": 19}, "structure": {"cell": {"a": 4.99, "c": 3.877}, "sites": [["Y", "2e", 0, 0.5, 0.5], ["Cr", "1a", 0, 0, 0], ["Au", "1c", 0.5, 0.5, 0], ["C", "1b", 0, 0, 0.5]], "relaxed_in": "r²SCAN", "starting_structure": "a calculated one from the Alexandria database"}, "ground_state": {"method": "r²SCAN", "program": "dft", "energy_above_hull_meV_per_atom": 32, "magnetic_order": "ferromagnetic"}, "notes_on_the_results": {"notes": ["The plasma frequency is 3.17 eV in the ab plane and 4.75 along c, with a root mean square of 3.77.", "The resistivity times λ is 26.6 × 10⁻¹⁶ Ω m² in the ab plane and 13.4 along c, with a harmonic mean of 20.0.", "The mean plasma frequency is 2.91 eV for the majority spin and 2.40 eV for the minority spin, which add in squares. In these sums the two spins have 0.21 and 0.13 states per eV and atom, with root-mean-square velocities of 5.47 and 5.76 × 10⁵ m/s. With one relaxation time, the current's spin polarisation is 19%, in favour of the majority spin."]}, "run_times": {"this_property": ["r²SCAN single point with band energies (5 atoms, 896 k-points, bands at 90 k-points, spin-polarised): 12 s on 4 vCPUs (AMD EPYC).", "r²SCAN single point with band energies, 4 runs (5 atoms, 896 k-points, spin-polarised): from 9 s (bands at 210 k-points) to 21 s (bands at 504 k-points) on 16 vCPUs, summing to 57 s.", "BoltzTraP2, band interpolation and Boltzmann transport, 3 runs (5 atoms, 8 bands): from 6 s (90 irreducible k-points) to 8 s (504 irreducible k-points) on 4 vCPUs (AMD EPYC), summing to 21 s.", "Together these used 17 vCPU-minutes."]}}